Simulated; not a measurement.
{"formula": "La2O3", "space_group": "Ia-3", "property": "point defect", "of": {"defect": "Mg on La's site", "site": ["La", "8a", 0, 0, 0]}, "method": {"name": "HSE06 supercell at one k-point, with the atoms relaxed from where r²SCAN left them after a search in PBEsol, and corrected for its size, with r²SCAN's changes of energy in a larger supercell of 160 atoms", "program": "VASP 6.6.1, with our DFT code for the band gap and the permittivities, and pydefect 0.10.1 for the correction", "known_error": "Only two deep acceptors' levels were checked, which were 0.06 and 0.13 eV deeper than measured; those tests had no larger supercell and no relaxation in the hybrid."}, "notes": ["The remaining notes are on the crystal's structure and ground state.", "The gap in r²SCAN is typically 20 to 30% too narrow, by our tests."], "caution": "Some of these results are doubtful; see the notes after them.", "values": {"host_band_gap_eV": 4.94, "stable_charges": [2, 1, -1], "further_charges_may_be_stable": true, "transition_levels": [{"charges": "+2/+1", "above_valence_band_eV": 0.65, "below_conduction_band_eV": 4.29}, {"charges": "+1/-1", "above_valence_band_eV": 1.34, "below_conduction_band_eV": 3.6}]}, "structure": {"cell": {"a": 11.379}, "sites": [["La", "8a", 0, 0, 0], ["La", "24d", 0.2789, 0, 0.25], ["O", "48e", 0.102, 0.1393, 0.6285]], "relaxed_in": "r²SCAN", "starting_structure": "a calculated one from the Materials Project"}, "ground_state": {"method": "r²SCAN", "program": "our DFT code", "energy_above_hull_meV_per_atom": 0, "magnetic_order": "none"}, "notes_on_the_results": {"notes": ["Charges from +3 to −1 were calculated, in a supercell of 80 atoms whose images lie 11.4 Å apart. There, at one mean-value k-point, away from Γ, VASP relaxed 44 defect structures with PBEsol, and then, with r²SCAN, the best at each charge that the defect held. A relaxation stops, often at its first step in the second functional, once it is predicted to gain under 4 meV more in the first or 8 meV in the second, and that gain is counted. One that runs out of steps may have up to 50 meV left. The size correction (after Kumagai and Oba) uses a static permittivity of 17.3. Each of two sites of La had its own search through the charges. The numbers here are for the site La1, on which the defect costs least in r²SCAN, to within 0.05 eV, at a charge of +1.", "VASP then relaxed the perfect cell and five of the defect's structures in HSE06, on the same lattice. The perfect cell's atoms moved by up to 0.01 Å, which gained 0.00 eV, and the defect's structures were given the same moves beforehand. The valence-band top is the perfect cell's highest level, moved by r²SCAN's step from its k-point to the true top. The gap of 4.94 eV is HSE06's by our DFT code on r²SCAN's structure, plus the 0.02 eV by which relaxing widened it at the cell's k-point.", "With r²SCAN, VASP also relaxed the states that are stable or nearly so in a larger supercell, of 160 atoms whose images lie 16.1 Å apart, and corrected them likewise. That changed their energies by +0.06 eV at +2, −0.05 eV at +1, +0.01 eV at 0 and +0.03 eV at −1. HSE06 wasn't run in that cell, and its energies at those charges are given the same changes. A still larger cell might move a level by up to as much again, either way.", "As the Fermi level rises through the gap, the defect's charge goes from +2 to +1, then −1. (+2/+1) lies 0.65 eV above the valence-band top and 4.29 eV below the conduction-band bottom. (+1/−1) lies 1.34 eV above the valence-band top and 3.60 eV below the conduction-band bottom. It takes more than one electron at once (negative U), and there the charge 0 lies 0.41 eV higher.", "Counting from the valence-band top, the study from r²SCAN's energies, in HSE06's gap of 4.92 eV on r²SCAN's structure, has (+2/+1) at 0.71 eV; (+1/−1) at 1.16 eV.", "At a charge of −1, it has 6 O at 2.29 to 2.44 Å, where La had 6 O at 2.45 Å. At a charge of +1, it has 5 O at 2.07 to 2.15 Å, where La had 6 O at 2.45 Å (of which 1 O is now 3.17 Å away), and lies 0.5 Å off the site, and 2 O atoms have moved 0.8 to 0.9 Å towards the defect's site. At a charge of +2, with one unpaired electron and 90% of the atoms' spin on two O, it has 4 O at 1.97 to 2.09 Å, where La had 6 O at 2.45 Å (of which 2 O are now 2.76 to 3.17 Å away), and lies 0.8 Å off the site, and one O atom has moved 1.6 Å towards the defect's site.", "At a charge of +3 the run of a structure that isn't among the stable ones in r²SCAN didn't finish soundly, and is left out.", "The defect's own relaxation in HSE06 gained 0.19 eV at +2, 0.16 eV at +1, 0.04 eV at 0 and 0.02 eV at −1.", "The following capture's numbers are only for information, and aren't settled, since one of its two states isn't counted as stable. At a charge of 0 the defect can capture an electron from the conduction-band bottom, which frees 4.01 eV. The atoms then move, by 4.3 amu^½ Å in mass-weighted distance, and give 1.72 eV to phonons, so the emission peaks at 2.29 eV. Of that relaxation, 0.35 eV is the correction for the cell's size, mostly for the ions' polarisation beyond it. The motion and its forces are only those within the cell. By the forces that set off that motion, the phonons' mean energy is 48 meV, and so the Huang–Rhys factor is 36. That makes the band 0.67 eV wide at half its height in the cold, and 0.79 eV at 300 K. The two states' parabolas cross 0.76 eV up, which is the classical barrier to capture without light. Any error in HSE06's gap passes into these energies. This capture is at the level (0/−1), 0.93 eV above the valence-band top and 4.01 eV below the conduction-band bottom. That isn't among the levels above, since the state at a charge of 0 misses being stable by 0.41 eV where it comes nearest. In that state, with one unpaired electron and 93% of the atoms' spin on two O, it has 5 O at 2.09 to 2.27 Å, where La had 6 O at 2.45 Å (of which 1 O is now 3.07 Å away), and lies 0.4 Å off the site.", "Much of the conduction-band bottom lies on La, whose 4f levels r²SCAN misplaces, so the defect's levels are less sure than usual.", "The levels on the other site are only for information, and are from r²SCAN's energies in the first supercell, counted from HSE06's valence-band top. On La2 it costs 0.09 eV more in mid-gap, and has (+2/+1) at 0.73 eV; (+1/−1) at 1.19 eV.", "Places off the site weren't searched at a charge of −1, and so small an ion may lie lower at one. This Mg has no valence electron left to give once the defect's charge is −1, so at +1 the further holes are on the host's atoms, some of which may have formed a new bond. Only the nearest neighbours are listed, so longer bonds may be left out. An element's sites are numbered in the order in which the structure lists them.", "HSE06 often makes so wide a gap too narrow, by a few tenths of an eV or, in the widest, by over 2 eV, so levels may lie further from one edge or both than is given, and one just inside the true gap may be missed.", "Another form of this crystal is 3 meV per atom lower, so this one may be unstable to a distortion that this supercell can't hold."]}, "run_times": {"this_property": ["Our DFT code, r²SCAN single point (40 atoms, 3×3×3 k-mesh): 14 s on 4 vCPUs (AMD EPYC).", "Our DFT code, HSE06 single point with band energies (40 atoms, 2×2×2 k-mesh, bands at 2 k-points): 3.7 min on 16 vCPUs (AMD EPYC).", "Our DFT code, r²SCAN single point with band energies (40 atoms, 3×3×3 k-mesh, bands at 4 k-points): 11 s on 16 vCPUs (AMD EPYC).", "Our DFT code, r²SCAN DFPT Γ-point phonons, permittivity and Born charges with their ground state (40 atoms, 3×3×3 k-mesh, further k-points of its own for the field's response): 2.3 min on 16 vCPUs (AMD EPYC).", "pydefect, finite-size charge corrections, 53 runs: 2 to 3 s each on 4 vCPUs, summing to 2.0 min.", "Its runs, timed or not, include those on the perfect crystal, and the semilocal search for the defect's structures."]}}